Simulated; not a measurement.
{"formula": "Cs2Hg3S4", "space_group": "Ibam", "property": "relaxed structure and ground state", "method": {"name": "revPBE", "program": "dft", "in_general": "The crystal is relaxed with density functional theory in a plane-wave PAW code, using revPBE, a GGA functional, with spin. DFT starts from a learned potential's guess (PET-MAD or PET-OMat) where that lies near the starting structure, and from the starting structure too where the guess goes far. A few collinear magnetic orders are tried wherever a moment survives, and the relaxation keeps the starting symmetry unless such an order lowers it. All this is at 0 K, for perfectly ordered crystals, without zero-point energy, spin–orbit coupling, a Hubbard U or long-range dispersion forces."}, "structure": {"cell": {"a": 6.561, "b": 12.432, "c": 14.986}, "sites": [["Cs", "8j", 0.242, 0.3761, 0], ["Hg", "4a", 0, 0, 0.25], ["Hg", "8g", 0, 0.3553, 0.25], ["S", "16k", 0.2288, 0.1256, 0.146]], "relaxed_in": "revPBE", "starting_structure": "a measured one from the Crystallography Open Database", "before_relaxation": {"space_group": "Ibam", "cell": {"a": 6.278, "b": 11.601, "c": 14.431}, "sites": [["Cs", "8j", 0.2418, 0.3788, 0], ["Hg", "4a", 0, 0, 0.25], ["Hg", "8g", 0, 0.3402, 0.25], ["S", "16k", 0.2205, 0.1316, 0.143]]}}, "values": {"volume_Å3_per_atom": 33.95, "density_g_per_cm3": 5.41, "formation_energy_eV_per_atom": -0.492, "band_gap_eV": 1.82, "least_direct_gap_eV": 1.86, "magnetic_order": "none"}, "measured": ["Measured at 293 K: a = 6.278 Å, b = 11.601 Å and c = 14.431 Å (Islam et al., Chemistry of Materials, 2014; COD 4002165). The relaxed volume is 16.3% larger. In the measured cell, the relaxed fractional coordinates put every atom within 0.18 Å of its measured place."], "notes_on_the_results": {"notes": ["Relaxed Cs₂Hg₃S₄: space group Ibam, 18 atoms in the primitive cell, 33.95 Å³ per atom, 5.41 g/cm³", "Neighbours: Cs has 8 S at 3.80 to 4.02 Å [CsS₈ cube]. Hg1 has 4 S at 2.67 Å [HgS₄ tetrahedron]. Hg2 has 2 S at 2.38 Å (168° apart). S has 2 Hg at 2.38 and 2.67 Å (96° apart) and 4 Cs at 3.80 to 4.02 Å. The shortest Hg–Hg distance is 3.60 Å.", "Formation energy: −0.492 eV per atom, from bcc Cs (space group Im-3m), fcc Hg (space group Fm-3m; revPBE puts this form 1 meV per atom lower than α-Hg) and orthorhombic S₈ (space group Fddd).", "Magnetism: no moments survive from a start with parallel spins.", "Band gap (revPBE): 1.82 eV, indirect, from a point near k = (0.44, 0.27, 0) to Γ. The least direct gap is 1.86 eV, at Γ. Here k is in the reciprocal axes of the conventional cell."]}, "run_times": {"this_calculation": ["revPBE single point, 2 runs (18 atoms): 24 s (81 k-points) and 37 s (24 k-points, spin-polarised) on 4 vCPUs (AMD EPYC).", "revPBE relaxation (18 atoms, 24 k-points, 6 steps): 27 s on 4 vCPUs (AMD EPYC).", "revPBE single point with band energies (18 atoms, 24 k-points, bands at 59 k-points): 11 s on 16 vCPUs (Intel Xeon).", "revPBE single point with band energies (18 atoms, 24 k-points, bands at 28 k-points): 28 s on 4 vCPUs (AMD EPYC).", "Together these used 11 vCPU-minutes."]}}